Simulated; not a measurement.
{"formula": "Na2Sn(OH)6", "space_group": "R-3", "property": "large polarons", "method": {"name": "r²SCAN+rVV10, by Fröhlich's model and Feynman's solution of it, from the band masses, the Born charges and the vibrations at Γ, with the response to a field in r²SCAN", "program": "dft", "known_error": "In our tests on six simple semiconductors and halides, the electrons' coupling lay within 20% of the value that follows from measurements in five (listed by Devreese, arXiv:cond-mat/0004497) and was half of it in CuCl (whose measured phonon we took from memory), and holes, edges of d or f bands and compounds of Pb, Bi or Po weren't tested."}, "notes": ["Spin–orbit coupling is left out. Where an edge is made of the levels of Sn, other than s levels, it can change that carrier's mass severalfold, and the other values change with the mass.", "Masses are in electron masses, at the polar phonons' energy from each band edge, and α is the Fröhlich coupling. The model leaves out short-range forces, which can trap a carrier whatever its α.", "Here k is in the reciprocal vectors of the cell that is given.", "The remaining notes are on the crystal's structure and ground state.", "A real form can lie above another if it is made at high pressure or temperature. DFT can also misrank two forms, as r²SCAN puts rutile above anatase, and hcp Co above bcc.", "The gap in r²SCAN+rVV10 is typically 20 to 30% too narrow, by our tests."], "caution": "Some of these results are doubtful; see the notes after them.", "structure": {"cell": {"a": 5.875, "c": 13.922}, "sites": [["Na", "6c", 0, 0, 0.333], ["Sn", "3a", 0, 0, 0], ["O", "18f", 0.0017, 0.296, 0.0813], ["H", "18f", 0.039, 0.2787, 0.1476]], "relaxed_in": "r²SCAN+rVV10", "starting_structure": "a measured one from the Crystallography Open Database"}, "values": {"electron_frohlich_coupling": null, "electron_polaron_binding_meV": null, "electron_polaron_mass_m_e": null, "hole_frohlich_coupling": null, "hole_polaron_binding_meV": null, "hole_polaron_mass_m_e": null, "mean_longitudinal_polar_phonon_meV": null}, "ground_state": {"method": "r²SCAN+rVV10", "program": "dft", "energy_above_hull_meV_per_atom": 8, "magnetic_order": "none"}, "notes_on_the_results": {"notes": ["A vibration at Γ is imaginary, at 63i cm⁻¹, so the crystal would distort. That vibration's kinetic energy is 46% H, 29% O and 18% Na.", "ε∞ is 2.55. What follows is for the undistorted crystal, and leaves out any vibration that stays imaginary with the long wave's own field. By the others, 1/ε∞ − 1/ε₀, as a mean over directions, is 0.369. The longitudinal polar modes that screen most lie between 22 and 72 meV. One mean stands for them only roughly. Of all this, only ε∞ counts as a value.", "Electrons, at Γ: the conductivity mass is 0.45, and α uses ⟨√m⟩² = 0.45. Summed over the polar modes, α is 4.30, and with a mean phonon of 48 meV the length √(ħ/2mω) is 13.3 Å. The polaron is bound by 222 meV, and its mass is 1.3. None of these numbers for the electrons counts as a value, since the crystal would distort.", "Holes, at the zone-boundary point k = (0, 0.5, 1): the conductivity mass is 6.2, and α uses ⟨√m⟩² = 11. Summed over the polar modes, α is 21.53, and with a mean phonon of 49 meV the length √(ħ/2mω) is 2.6 Å. The polaron is bound by 2530 meV, and its mass is 130000. With the band's anisotropy, the coupling is taken to add to the polaron's mass as α = 32.53 would in a round band. By direction and band, the masses run from about 2.3 to 79 or more, so one mass stands for them only roughly. The polaron's binding and mass are unsure, since so strongly coupled a carrier may well trap itself and hop, which a large polaron's model doesn't describe. None of these numbers for the holes counts as a value, since the crystal would distort.", "The remaining notes are on the crystal's structure and ground state.", "The crystal lies 8 meV per atom above another structure of this formula, one from OQMD in space group P-3."]}, "run_times": {"this_property": ["r²SCAN+rVV10 finite-difference Γ-point phonons with their ground state (15 atoms, 4×4×4 k-mesh): 40 s on 16 vCPUs (AMD EPYC).", "r²SCAN DFPT permittivity and Born charges with their ground state (15 atoms, 4×4×4 k-mesh, further k-points of its own for the field's response): 9 s on 16 vCPUs (AMD EPYC).", "r²SCAN+rVV10 single point with band energies, 2 runs (15 atoms, 4×4×4 k-mesh): 5 s (bands at 77 k-points) and 6 s (bands at 189 k-points) on 16 vCPUs (AMD EPYC).", "Together these used 16 vCPU-minutes."]}}